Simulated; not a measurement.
{"material": "amorphous SiO₂/largely crystalline HfO₂ with an oxide layer of 50% Ba and 50% Nd", "family": "dipole layers between amorphous silica and largely crystalline hafnia", "design": {"dopant": "Ba", "codopant": "Nd", "share": 50}, "added_cations_1e14_per_cm2": {"Ba": 3.63, "Nd": 3.63}, "method": "Learned potentials made this structure. NEP89 quenched the two films, and PET-MAD relaxed them, and then, with every mass set to 25 u, melted the middle of the stack at 5000 K, held it at 3200 K for 4.5 ps, cooled it to 1400 K in 9 ps and then to 100 K, and relaxed it. r²SCAN in our DFT code at 500 eV (PAW, Γ point, dipole correction) then relaxed it for up to 12 steps, towards 0.12 eV/Å. Atoms tagged 0 stayed where the potentials put them, and those tagged 2 moved as one body. The undoped stacks' and crystalline oxides' values were calculated beforehand in our DFT code, with the same PAW files. A threshold shift is the vacuum step of a blank, which is the same stack with a layer of HfO₂, less this stack's. The learned potential is poor for open 4f shells, so it melted La in place of Nd, and only the DFT relaxation tells the two apart. There Nd is trivalent, with its 4f electrons held in the core, so their levels are left out of the gap.", "check_against_measurements": "This method missed its check: for six elements, differences between mean shifts were 0.32 V off, where 0.25 was allowed and predicting no change gives 0.44. That supports a large change's direction, and not its size. The other quantities are unchecked. No measured shift was compared for Ba. No measured shift was compared for Nd.", "limits": "There is no silicon channel, gate metal or fixed charge, and the layer was put at the interface by hand. The potentials have no explicit long-range electrostatics. PET-MAD's energies favour large dipoles more than r²SCAN's do, so it probably exaggerates differences between layers. The slab's free faces can set its gap. The melt's height is fixed by an assumed volume for each oxide, which the added thickness mostly repeats.", "note": "This is one small glass. Its step scatters from glass to glass by 0.6 to 1.2 V, depending on the layer, so only the mean of many is a prediction. A state's shares are as our DFT code divides it among the atoms, and another division would give other shares.", "caution": "Some of these results are doubtful; see the notes after them.", "zero_of_the_shifts": "The blank only adds HfO₂ to HfO₂, which should shift nothing, yet its vacuum step lies 0.26 ± 0.05 V from that of the stack with no layer, for an unknown cause. So the zero of these shifts is unsure by about that much, and those from the blank were mostly more negative than the measured ones.", "threshold_shift_of_all_cells_V": {"mean": -1.04, "standard_error": 0.076, "cells": 128, "mean_from_the_stack_with_no_layer": -0.775}, "r2SCAN": {"vacuum_step_hafnia_less_silica_eV": -0.281, "slab_gap_eV": 4.131, "highest_filled_state_shares": {"O": 0.93, "Si": 0.01, "Hf": 0.04, "Nd": 0.01, "Ba": 0.01}, "lowest_empty_state_shares": {"O": 0.7, "Si": 0.17, "Hf": 0.02, "Nd": 0.03, "Ba": 0.07}, "threshold_shift_V": -1.409, "largest_force_left_eV_per_angstrom": 0.062, "dopants": {"Ba": {"effective_coordination_number": 5.51, "oxygen_bond_angstrom": 2.715, "share_of_its_oxygens_on_Si": 0.8, "share_of_its_oxygens_on_Hf": 0.25}, "Nd": {"effective_coordination_number": 5.83, "oxygen_bond_angstrom": 2.421, "share_of_its_oxygens_on_Si": 0.47, "share_of_its_oxygens_on_Hf": 0.58}}, "Si_O_Si_bridges": 41, "oxygens_on_one_Si": 14, "O_O_bonds": 0}, "structure_from_the_learned_potentials": {"cell_angstrom": [10.5, 10.5, 29.0], "elements": "O O O O O O O O O Si O O Si Si O Si Si Si O O O O O O O Si O O O O O Si O O O O O O O O O O Si Si Si O Si O O O Si O O O Si Si O O Si Si Si O Si O Si Si O O Si O Si Si O Hf O O O O O O O Hf Hf O O O Hf Hf O Hf O O O Hf Hf O Hf O O O Hf O O O O O O Hf O O O O Hf O O Hf O Hf Hf O O O O Hf O Hf O O O O O Hf O Hf Hf O Hf Hf O Hf O Hf O O Nd O O O O Ba O O Ba O O Nd Nd Ba Ba Nd O O", "tags": "100100010010101110101101110110001101111000110010000000101110111110110000222121121221112121122211111112121211212221111122122112111222221221222122111111111111111111", "positions_angstrom": [[2.091, 2.129, 10.162], [7.977, 2.748, 6.645], [0.426, 9.484, 7.227], [1.706, 3.849, 18.259], [2.584, 2.646, 5.517], [4.185, 0.449, 5.978], [9.515, 9.741, 5.04], [2.464, 7.159, 11.962], [2.039, 4.202, 7.543], [7.746, 1.691, 7.84], [4.468, 9.45, 16.718], [6.371, 1.012, 7.383], [3.099, 1.797, 8.987], [0.568, 9.525, 5.601], [6.203, 2.058, 11.587], [5.069, 4.374, 9.064], [1.579, 6.031, 11.334], [9.56, 9.828, 8.015], [6.451, 10.369, 9.965], [1.297, 8.131, 5.103], [8.452, 6.201, 9.909], [3.98, 0.52, 9.526], [8.597, 4.931, 5.403], [0.223, 10.25, 12.127], [7.6, 2.182, 9.398], [2.557, 3.64, 13.224], [0.085, 3.268, 6.015], [7.947, 6.148, 12.458], [5.168, 4.43, 10.714], [8.351, 9.051, 7.259], [9.152, 0.88, 7.845], [5.559, 10.349, 6.636], [3.987, 3.009, 12.612], [1.692, 5.726, 9.713], [2.138, 6.81, 7.279], [4.538, 8.696, 10.491], [9.811, 9.592, 9.591], [8.464, 0.606, 11.341], [1.879, 4.574, 12.054], [9.245, 4.48, 7.987], [2.243, 1.184, 7.67], [7.773, 6.522, 7.354], [8.966, 6.761, 11.353], [7.426, 10.291, 15.39], [9.147, 3.828, 6.479], [1.614, 5.299, 5.22], [7.748, 4.878, 13.495], [8.038, 7.598, 5.018], [1.598, 0.23, 5.267], [6.657, 4.666, 8.614], [1.607, 3.85, 6.025], [4.051, 5.562, 8.537], [10.165, 6.702, 6.383], [6.602, 9.758, 5.496], [7.126, 1.165, 10.599], [1.216, 6.734, 5.944], [1.575, 2.378, 13.462], [7.215, 9.269, 16.677], [5.013, 9.757, 9.435], [2.69, 1.112, 6.1], [5.413, 3.426, 11.992], [8.82, 8.357, 11.551], [9.508, 9.799, 11.195], [8.552, 9.385, 14.577], [4.44, 9.899, 15.149], [8.066, 5.465, 8.535], [4.32, 2.954, 8.688], [8.875, 3.746, 13.438], [8.619, 6.443, 5.982], [5.19, 9.317, 7.868], [2.451, 5.576, 8.292], [8.099, 9.102, 5.647], [5.499, 3.892, 22.165], [4.03, 7.392, 23.552], [2.734, 2.146, 23.927], [6.895, 5.625, 20.357], [5.176, 9.142, 23.978], [9.4, 5.607, 19.986], [0.44, 2.103, 16.438], [8.029, 3.894, 21.975], [6.88, 2.248, 20.325], [6.616, 5.642, 22.456], [1.365, 2.145, 22.453], [1.622, 2.165, 20.306], [9.654, 3.761, 18.271], [1.704, 7.324, 18.292], [1.367, 9.144, 22.45], [0.324, 5.591, 18.493], [10.428, 2.142, 23.979], [2.944, 0.35, 19.899], [4.155, 9.274, 19.602], [2.735, 9.147, 23.925], [2.733, 5.648, 23.926], [4.029, 0.392, 23.555], [8.294, 3.828, 19.879], [10.386, 5.618, 16.481], [2.992, 3.929, 19.822], [5.952, 10.438, 14.695], [4.097, 2.003, 19.669], [2.909, 4.428, 14.591], [5.77, 8.981, 18.197], [2.78, 7.394, 21.968], [1.644, 9.109, 20.273], [5.174, 5.642, 23.978], [1.738, 0.408, 18.306], [7.984, 5.645, 23.932], [4.175, 5.675, 20.214], [5.684, 2.317, 18.426], [0.249, 3.895, 22.166], [6.873, 9.012, 20.217], [0.25, 7.394, 22.165], [10.428, 9.144, 23.978], [9.28, 7.394, 23.558], [9.627, 0.365, 18.278], [9.382, 2.075, 20.086], [5.627, 5.623, 18.784], [9.403, 9.154, 20.06], [0.348, 9.169, 18.511], [4.028, 3.891, 23.556], [8.03, 0.394, 21.973], [0.312, 8.986, 16.397], [7.986, 2.146, 23.933], [8.031, 7.393, 21.974], [0.345, 2.052, 18.597], [1.652, 5.606, 20.247], [6.617, 2.144, 22.458], [6.556, 0.439, 18.543], [7.01, 7.186, 18.227], [4.462, 7.178, 18.179], [2.779, 0.394, 21.969], [5.502, 0.394, 22.166], [9.282, 0.392, 23.556], [0.251, 0.394, 22.162], [1.365, 5.645, 22.452], [3.058, 7.404, 19.785], [5.176, 2.143, 23.982], [6.618, 9.143, 22.455], [8.177, 0.357, 19.828], [5.504, 7.393, 22.165], [9.28, 3.893, 23.559], [7.985, 9.146, 23.931], [8.293, 7.408, 19.874], [2.777, 3.894, 21.971], [10.427, 5.644, 23.98], [10.484, 0.247, 14.989], [9.66, 7.438, 18.296], [10.455, 6.205, 11.574], [3.239, 0.474, 14.848], [4.09, 8.588, 14.231], [2.847, 0.015, 12.075], [4.967, 1.952, 16.684], [7.712, 5.475, 15.004], [10.443, 2.762, 11.327], [6.248, 4.319, 13.055], [8.255, 1.19, 15.601], [9.072, 3.567, 15.958], [8.755, 7.448, 16.101], [4.981, 7.118, 12.288], [2.622, 7.064, 15.845], [2.928, 2.525, 16.109], [6.99, 3.963, 18.247], [4.391, 4.094, 18.256]]}, "structure_after_r2SCAN": {"cell_angstrom": [10.5, 10.5, 29.0], "elements": "O O O O O O O O O Si O O Si Si O Si Si Si O O O O O O O Si O O O O O Si O O O O O O O O O O Si Si Si O Si O O O Si O O O Si Si O O Si Si Si O Si O Si Si O O Si O Si Si O Hf O O O O O O O Hf Hf O O O Hf Hf O Hf O O O Hf Hf O Hf O O O Hf O O O O O O Hf O O O O Hf O O Hf O Hf Hf O O O O Hf O Hf O O O O O Hf O Hf Hf O Hf Hf O Hf O Hf O O Nd O O O O Ba O O Ba O O Nd Nd Ba Ba Nd O O", "tags": "100100010010101110101101110110001101111000110010000000101110111110110000222121121221112121122211111112121211212221111122122112111222221221222122111111111111111111", "positions_angstrom": [[2.113, 2.186, 10.091], [7.977, 2.748, 6.645], [0.426, 9.484, 7.227], [1.774, 3.254, 17.71], [2.584, 2.646, 5.517], [4.185, 0.449, 5.978], [9.515, 9.741, 5.04], [2.462, 7.012, 12.008], [2.039, 4.202, 7.543], [7.746, 1.691, 7.84], [4.463, 9.044, 16.336], [6.371, 1.012, 7.383], [3.125, 1.817, 8.95], [0.568, 9.525, 5.601], [6.183, 1.954, 11.545], [5.064, 4.343, 8.996], [1.546, 5.949, 11.317], [9.56, 9.828, 8.015], [6.464, 10.278, 9.947], [1.297, 8.131, 5.103], [8.441, 6.116, 9.931], [4.036, 0.57, 9.494], [8.597, 4.931, 5.403], [0.166, 10.04, 12.14], [7.598, 2.134, 9.406], [2.5, 3.45, 13.022], [0.085, 3.268, 6.015], [7.936, 6.04, 12.482], [5.117, 4.322, 10.631], [8.351, 9.051, 7.259], [9.152, 0.88, 7.845], [5.559, 10.349, 6.636], [3.912, 2.818, 12.411], [1.661, 5.747, 9.686], [2.138, 6.81, 7.279], [4.43, 8.682, 10.4], [9.818, 9.562, 9.581], [8.452, 0.514, 11.33], [1.795, 4.45, 11.934], [9.245, 4.48, 7.987], [2.243, 1.184, 7.67], [7.773, 6.522, 7.354], [8.931, 6.678, 11.37], [7.443, 9.853, 14.965], [9.147, 3.828, 6.479], [1.614, 5.299, 5.22], [7.665, 4.65, 13.356], [8.038, 7.598, 5.018], [1.598, 0.23, 5.267], [6.657, 4.666, 8.614], [1.607, 3.85, 6.025], [4.051, 5.562, 8.537], [10.165, 6.702, 6.383], [6.602, 9.758, 5.496], [7.125, 1.081, 10.583], [1.216, 6.734, 5.944], [1.527, 2.192, 13.245], [7.218, 8.756, 16.189], [4.996, 9.76, 9.415], [2.69, 1.112, 6.1], [5.341, 3.293, 11.883], [8.693, 8.264, 11.434], [9.442, 9.684, 11.182], [8.56, 8.958, 14.145], [4.438, 9.639, 14.826], [8.066, 5.465, 8.535], [4.335, 2.946, 8.542], [8.752, 3.509, 13.117], [8.619, 6.443, 5.982], [5.19, 9.317, 7.868], [2.451, 5.576, 8.292], [8.099, 9.102, 5.647], [5.532, 3.299, 21.598], [4.063, 6.8, 22.986], [2.767, 1.553, 23.361], [6.92, 5.02, 19.767], [5.209, 8.549, 23.411], [9.435, 5.05, 19.456], [0.45, 1.641, 15.97], [8.062, 3.301, 21.408], [6.909, 1.694, 19.76], [6.649, 5.049, 21.889], [1.398, 1.552, 21.886], [1.665, 1.582, 19.756], [9.726, 3.209, 17.808], [1.751, 6.76, 17.761], [1.4, 8.551, 21.884], [0.362, 5.046, 17.961], [10.46, 1.549, 23.412], [2.999, -0.224, 19.341], [4.195, 8.686, 19.117], [2.768, 8.554, 23.358], [2.766, 5.055, 23.36], [4.062, -0.201, 22.988], [8.314, 3.26, 19.331], [10.371, 5.071, 15.981], [3.053, 3.352, 19.273], [5.969, 10.086, 14.299], [4.134, 1.431, 19.101], [2.91, 4.174, 14.4], [5.807, 8.414, 17.704], [2.813, 6.801, 21.401], [1.684, 8.533, 19.722], [5.207, 5.049, 23.411], [1.766, -0.167, 17.768], [8.017, 5.052, 23.365], [4.233, 5.09, 19.628], [5.714, 1.738, 17.837], [0.282, 3.302, 21.599], [6.902, 8.426, 19.658], [0.284, 6.802, 21.598], [10.461, 8.551, 23.411], [9.313, 6.801, 22.991], [9.66, -0.213, 17.71], [9.408, 1.488, 19.551], [5.673, 5.051, 18.175], [9.432, 8.596, 19.528], [0.401, 8.604, 18.012], [4.061, 3.298, 22.989], [8.063, -0.199, 21.407], [0.357, 8.405, 15.891], [8.019, 1.553, 23.366], [8.064, 6.8, 21.407], [0.376, 1.474, 18.088], [1.701, 5.013, 19.685], [6.65, 1.551, 21.891], [6.581, -0.119, 18.024], [7.085, 6.616, 17.656], [4.52, 6.632, 17.63], [2.812, -0.199, 21.402], [5.534, -0.199, 21.599], [9.315, -0.2, 22.99], [0.284, -0.199, 21.595], [1.398, 5.052, 21.885], [3.115, 6.825, 19.234], [5.209, 1.55, 23.416], [6.65, 8.55, 21.888], [8.213, -0.206, 19.274], [5.536, 6.8, 21.598], [9.312, 3.3, 22.993], [8.018, 8.553, 23.364], [8.33, 6.83, 19.327], [2.81, 3.301, 21.405], [10.46, 5.051, 23.414], [10.465, -0.22, 14.683], [9.719, 6.887, 17.791], [10.438, 6.197, 11.595], [3.168, 0.15, 14.532], [4.088, 8.38, 13.836], [2.802, -0.222, 11.952], [4.921, 1.359, 16.157], [7.648, 5.066, 14.906], [10.399, 2.624, 11.189], [6.131, 4.226, 12.937], [8.268, 0.751, 15.218], [9.037, 3.106, 15.598], [8.788, 7.006, 15.679], [5.074, 7.006, 12.05], [2.554, 6.771, 15.262], [2.877, 2.205, 15.73], [7.073, 3.359, 17.619], [4.433, 3.518, 17.676]]}, "notes_on_the_results": {"known_limit": "Where our DFT code holds a lanthanide's 4f shell in the core, it uses pslibrary's PAW files with an added f projector. That projector was set by agreement with VASP, so a repeat in VASP isn't wholly independent. "}, "run_times": ["melt and quench of 2 cells with the learned potential PET-MAD, 64 runs (162 atoms): 2,136 to 4,537 s each on 4 vCPUs (AMD EPYC, Intel Xeon).", "r²SCAN relaxation in our DFT code, 128 runs (162 atoms): 134 to 1,223 s each on 16 vCPUs (AMD EPYC, Intel Xeon).", "HSE06 single point in our DFT code, 4 runs (162 atoms): 414 to 756 s each on 16 vCPUs (AMD EPYC, Intel Xeon)."]}